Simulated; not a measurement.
{"formula": "Sc5Mg2Cu2Ag", "space_group": "P4/mbm", "property": "relaxed structure and formation energy", "method": {"name": "r²SCAN", "program": "dft", "known_error": "On alloys and other crystals with few anions or none in our tests, it missed measured formation enthalpies by 0.05 eV per atom and volumes by 1.5% on average. Its competing phases and elements may have used any of our builds. Put on one zero, their energies agreed within 0.13 meV per atom in nine of ten, but about one magnetic run in fifty ended in another state."}, "notes": ["A learned potential took the relaxation's first steps, and DFT finished it. No distortion of lower symmetry was looked for, except any that an order of spins or orbitals brings, so the crystal may be unstable against one.", "The hull is built from a list of measured and predicted phases of these elements, in the same method. Most of those were relaxed by a learned potential and then loosely by DFT, which in a few left the potential's cell as it was.", "In our tests the cohesive energies of 22 transition metals missed by 0.4 eV per atom on average, and a compound carries its elements' errors in proportion.", "The states at the Fermi level are averaged over about 0.1 eV.", "A label such as Sc1 counts that element's sites, in the structure's order.", "The formation energy is relative to hcp Sc (ferromagnetic in r²SCAN, unlike the real metal; the moments lower that metal by about 40 meV per Sc atom), hcp Mg, fcc Cu and fcc Ag.", "Our list of phases has no other structure of this formula, so none was compared."], "structure": {"cell": {"a": 11.122, "c": 3.391}, "sites": [["Sc", "2c", 0, 0.5, 0.5], ["Sc", "8j", 0.0649, 0.2028, 0.5], ["Mg", "4g", 0.1761, 0.6761, 0], ["Cu", "4g", 0.3712, 0.8712, 0], ["Ag", "2a", 0, 0, 0]], "relaxed_in": "r²SCAN", "before_relaxation": {"source": "a calculated one from the Alexandria database", "space_group": "P4/mbm", "cell": {"a": 11.196, "c": 3.397}, "sites": [["Sc", "2c", 0, 0.5, 0.5], ["Sc", "8j", 0.0642, 0.2024, 0.5], ["Mg", "4g", 0.1764, 0.6764, 0], ["Cu", "4g", 0.3711, 0.8711, 0], ["Ag", "2a", 0, 0, 0]]}}, "values": {"formation_energy_eV_per_atom": -0.132, "energy_above_hull_meV_per_atom": 52, "cohesive_energy_eV_per_atom": 3.55, "band_gap_eV": 0.0, "states_at_fermi_level_per_eV_per_atom": 0.92, "unenhanced_sommerfeld_coefficient_mJ_per_K2_per_mol_of_atoms": 2.17, "density_g_per_cm3": 4.02, "volume_Å3_per_atom": 20.97, "magnetic_order": "none", "dimensions_of_bonding": 3, "is_polar": false, "nearest_neighbours_Å": {"Sc–Cu": 2.62, "Sc–Ag": 2.91, "Mg–Cu": 3.07}, "neighbours": {"Sc1": "4 Cu at 2.64 Å, 4 Mg at 3.25 Å and 6 Sc (4 at 3.38 and 2 at 3.39 Å)", "Sc2": "2 Cu at 2.62 Å (80° apart), 2 Ag at 2.91 Å, 5 Sc (2 at 3.35, 1 at 3.38 and 2 at 3.39 Å) and 4 Mg (2 at 3.36 and 2 at 3.45 Å)", "Mg": "3 Cu (1 at 3.07 and 2 at 3.43 Å), 10 Sc (2 at 3.25, 4 at 3.36 and 4 at 3.45 Å) and 2 Mg at 3.39 Å", "Cu": "6 Sc (4 at 2.62 and 2 at 2.64 Å), 3 Mg (1 at 3.07 and 2 at 3.43 Å) and 2 Cu at 3.39 Å", "Ag": "8 Sc at 2.91 Å [cube]"}, "shortest_distances_of_other_pairs_Å": {"Ag–Ag": 3.39}, "lowest_mixture_of_other_formulas": [{"formula": "Sc2Cu", "space_group": "Pnma", "share_of_atoms": 0.545, "formation_energy_eV_per_atom": -0.205, "structure_is_by_analogy": true}, {"formula": "ScMg4Ag", "space_group": "Cmmm", "share_of_atoms": 0.273, "formation_energy_eV_per_atom": -0.112, "structure_is_by_analogy": true}, {"formula": "Sc4CuAg", "space_group": "F-43m", "share_of_atoms": 0.109, "formation_energy_eV_per_atom": -0.202, "structure_is_by_analogy": true}, {"formula": "ScMgAg2", "space_group": "Fm-3m", "share_of_atoms": 0.073, "formation_energy_eV_per_atom": -0.263, "structure_is_from": "the Materials Project"}], "energy_above_that_mixture_meV_per_atom": 52}, "notes_on_the_results": {"notes": ["No lower state came from starting with parallel or opposed spins. The first, coarse run had moments, which died in the relaxation."]}, "run_times": {"relaxation_and_ground_state": ["The learned potential PET-MAD, first guess at the structure, which DFT may not use (20 atoms): 9 s on 4 vCPUs (AMD EPYC).", "r²SCAN single point, 2 runs (20 atoms): 24 s (20 k-points, spin-polarised) and 33 s (108 k-points, light settings) on 4 vCPUs (Intel Xeon).", "r²SCAN single point, 16 runs: from 19 s (20 atoms, 108 k-points, spin-polarised, light settings) to 47 s (40 atoms, 54 k-points, spin-polarised, light settings) on 16 vCPUs, summing to 7.2 min.", "r²SCAN relaxation, 2 runs (20 atoms, 108 k-points, spin-polarised, 5 steps): 22 to 71 s each on 16 vCPUs.", "r²SCAN single point with band energies (20 atoms, 108 k-points, bands at 84 k-points): 25 s on 16 vCPUs (Intel Xeon).", "Together these used 2.5 vCPU-hours."]}}